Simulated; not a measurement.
{"formula": "FePO4·H2O", "space_group": "C2/c", "property": "infrared spectrum", "method": {"name": "r²SCAN+U (U = 2.5 eV on Fe), from the harmonic vibrations at Γ and the Born charges, with those charges from Berry phases, and with the electronic permittivity in HSE06", "program": "dft", "known_error": "In our tests of r²SCAN on 200 measured infrared and Raman lines of 41 crystals, half of the frequencies were within 1.6% and nine in ten within 7%, soft ones worst, but no intensity was compared with a measurement; none of those tests was on a magnet."}, "notes": ["In our tests HSE06's electronic permittivity was 5% below the measured one in MnO, and 7 to 25% below PBEsol+U's in four oxides.", "By symmetry, the optical modes are 11Ag + 13Bg, seen in Raman spectra alone; and 13Au + 14Bu, seen in infrared spectra alone.", "Only a few kinds of bond are examined in naming a mode's motion, so it may also stretch others.", "The lines are at their harmonic, transverse frequencies. Stability away from Γ wasn't calculated. Intensities are areas, averaged over directions and for a mole of the formula as it's written. A relative one has the largest as 100, and is null where symmetry forbids the line. Brackets give the direction of the field that is absorbed. Only the main shares of the kinetic energy are given.", "Harmonic stretches of bonds to H lie several per cent above the real ones.", "The remaining notes are on the crystal's structure and ground state.", "In our tests on oxides, the gap in r²SCAN with a U missed measured ones by 0.5 eV on average, and was about as often too wide as too narrow.", "r²SCAN+U can choose the wrong magnetic order, or give one to a crystal that really has none."], "structure": {"cell": {"a": 6.66, "b": 7.822, "c": 7.408, "beta": 114.51}, "sites": [["Fe", "4c", 0.25, 0.25, 0], ["H", "8f", 0.0928, 0.0395, 0.7034], ["P", "4e", 0, 0.42, 0.25], ["O", "4e", 0, 0.8857, 0.25], ["O", "8f", 0.0281, 0.3091, 0.0924], ["O", "8f", 0.2075, 0.4657, 0.8458]], "relaxed_in": "r²SCAN+U (U = 2.5 eV on Fe)", "starting_structure": "a calculated one from the Materials Project"}, "values": {"infrared_active_lines": 27, "strongest_line_cm-1": 2858, "its_intensity_km_per_mol": 4136, "total_intensity_km_per_mol": 13227, "highest_polar_longitudinal_frequency_cm-1": 2978, "lines": [{"frequency_cm-1": 92, "symmetry": "Bg", "relative_intensity": null, "raman_active": true, "kinetic_energy": "O 86%", "motion": "turns PO₄ groups"}, {"frequency_cm-1": 126, "symmetry": "Bu (⊥ b)", "relative_intensity": 0, "raman_active": false, "kinetic_energy": "O 68%, Fe 29%", "motion": "turns PO₄ groups"}, {"frequency_cm-1": 129, "symmetry": "Au (∥ b)", "relative_intensity": 0, "raman_active": false, "kinetic_energy": "O 60%, Fe 37%"}, {"frequency_cm-1": 141, "symmetry": "Bg", "relative_intensity": null, "raman_active": true, "kinetic_energy": "O 83%, P 16%"}, {"frequency_cm-1": 164, "symmetry": "Bu (⊥ b)", "relative_intensity": 4, "raman_active": false, "kinetic_energy": "Fe 55%, O 38%"}, {"frequency_cm-1": 173, "symmetry": "Ag", "relative_intensity": null, "raman_active": true, "kinetic_energy": "O 79%, P 21%", "motion": "shifts PO₄ groups"}, {"frequency_cm-1": 194, "symmetry": "Au (∥ b)", "relative_intensity": 0, "raman_active": false, "kinetic_energy": "Fe 57%, O 38%"}, {"frequency_cm-1": 218, "symmetry": "Bu (⊥ b)", "relative_intensity": 1, "raman_active": false, "kinetic_energy": "Fe 49%, O 47%"}, {"frequency_cm-1": 238, "symmetry": "Bg", "relative_intensity": null, "raman_active": true, "kinetic_energy": "O 92%", "motion": "turns PO₄ groups"}, {"frequency_cm-1": 261, "symmetry": "Bg", "relative_intensity": null, "raman_active": true, "kinetic_energy": "O 75%, P 18%"}, {"frequency_cm-1": 275, "symmetry": "Bu (⊥ b)", "relative_intensity": 4, "raman_active": false, "kinetic_energy": "O 70%, H 16%", "motion": "shifts H₂O groups"}, {"frequency_cm-1": 277, "symmetry": "Au (∥ b)", "relative_intensity": 8, "raman_active": false, "kinetic_energy": "Fe 57%, O 42%"}, {"frequency_cm-1": 286, "symmetry": "Ag", "relative_intensity": null, "raman_active": true, "kinetic_energy": "O 92%"}, {"frequency_cm-1": 290, "symmetry": "Bu (⊥ b)", "relative_intensity": 4, "raman_active": false, "kinetic_energy": "O 67%, Fe 27%"}, {"frequency_cm-1": 300, "symmetry": "Ag", "relative_intensity": null, "raman_active": true, "kinetic_energy": "O 89%"}, {"frequency_cm-1": 303, "symmetry": "Bg", "relative_intensity": null, "raman_active": true, "kinetic_energy": "O 87%", "motion": "shifts H₂O groups"}, {"frequency_cm-1": 331, "symmetry": "Bu (⊥ b)", "relative_intensity": 0, "raman_active": false, "kinetic_energy": "O 82%", "motion": "shifts H₂O groups"}, {"frequency_cm-1": 343, "symmetry": "Au (∥ b)", "relative_intensity": 0, "raman_active": false, "kinetic_energy": "Fe 56%, O 37%"}, {"frequency_cm-1": 349, "symmetry": "Au (∥ b)", "relative_intensity": 5, "raman_active": false, "kinetic_energy": "O 55%, Fe 40%", "motion": "stretches Fe–O"}, {"frequency_cm-1": 354, "symmetry": "Bu (⊥ b)", "relative_intensity": 20, "raman_active": false, "kinetic_energy": "O 57%, Fe 35%"}, {"frequency_cm-1": 378, "symmetry": "Bg", "relative_intensity": null, "raman_active": true, "kinetic_energy": "O 82%", "motion": "shifts H₂O groups"}, {"frequency_cm-1": 389, "symmetry": "Ag", "relative_intensity": null, "raman_active": true, "kinetic_energy": "O 99%", "motion": "bends PO₄ groups"}, {"frequency_cm-1": 393, "symmetry": "Au (∥ b)", "relative_intensity": 0, "raman_active": false, "kinetic_energy": "O 97%", "motion": "bends PO₄ groups"}, {"frequency_cm-1": 484, "symmetry": "Ag", "relative_intensity": null, "raman_active": true, "kinetic_energy": "O 96%", "motion": "bends PO₄ groups"}, {"frequency_cm-1": 523, "symmetry": "Au (∥ b)", "relative_intensity": 5, "raman_active": false, "kinetic_energy": "O 95%", "motion": "bends PO₄ groups"}, {"frequency_cm-1": 567, "symmetry": "Bu (⊥ b)", "relative_intensity": 5, "raman_active": false, "kinetic_energy": "O 58%, P 32%", "motion": "bends PO₄ groups"}, {"frequency_cm-1": 574, "symmetry": "Bg", "relative_intensity": null, "raman_active": true, "kinetic_energy": "O 73%, P 22%", "motion": "bends PO₄ groups"}, {"frequency_cm-1": 575, "symmetry": "Ag", "relative_intensity": null, "raman_active": true, "kinetic_energy": "O 75%, P 25%", "motion": "bends PO₄ groups"}, {"frequency_cm-1": 586, "symmetry": "Au (∥ b)", "relative_intensity": 0, "raman_active": false, "kinetic_energy": "O 63%, P 25%", "motion": "bends PO₄ groups"}, {"frequency_cm-1": 587, "symmetry": "Bg", "relative_intensity": null, "raman_active": true, "kinetic_energy": "O 69%, P 30%", "motion": "bends PO₄ groups"}, {"frequency_cm-1": 589, "symmetry": "Bu (⊥ b)", "relative_intensity": 10, "raman_active": false, "kinetic_energy": "O 63%, P 26%", "motion": "bends PO₄ groups"}, {"frequency_cm-1": 827, "symmetry": "Bg", "relative_intensity": null, "raman_active": true, "kinetic_energy": "H 83%, O 16%", "motion": "turns H₂O groups"}, {"frequency_cm-1": 829, "symmetry": "Bu (⊥ b)", "relative_intensity": 8, "raman_active": false, "kinetic_energy": "H 83%", "motion": "turns H₂O groups"}, {"frequency_cm-1": 960, "symmetry": "Bu (⊥ b)", "relative_intensity": 34, "raman_active": false, "kinetic_energy": "O 59%, P 32%", "motion": "stretches P–O antisymmetrically"}, {"frequency_cm-1": 961, "symmetry": "Au (∥ b)", "relative_intensity": 19, "raman_active": false, "kinetic_energy": "O 73%, P 24%", "motion": "stretches P–O"}, {"frequency_cm-1": 964, "symmetry": "Ag", "relative_intensity": null, "raman_active": true, "kinetic_energy": "O 73%, P 26%", "motion": "stretches P–O"}, {"frequency_cm-1": 989, "symmetry": "Bg", "relative_intensity": null, "raman_active": true, "kinetic_energy": "O 58%, P 41%", "motion": "stretches P–O antisymmetrically"}, {"frequency_cm-1": 1029, "symmetry": "Ag", "relative_intensity": null, "raman_active": true, "kinetic_energy": "O 82%", "motion": "stretches P–O"}, {"frequency_cm-1": 1032, "symmetry": "Au (∥ b)", "relative_intensity": 13, "raman_active": false, "kinetic_energy": "O 76%, P 17%", "motion": "stretches P–O"}, {"frequency_cm-1": 1036, "symmetry": "Bu (⊥ b)", "relative_intensity": 36, "raman_active": false, "kinetic_energy": "O 58%, P 33%", "motion": "stretches P–O antisymmetrically"}, {"frequency_cm-1": 1076, "symmetry": "Au (∥ b)", "relative_intensity": 0, "raman_active": false, "kinetic_energy": "H 91%", "motion": "turns H₂O groups"}, {"frequency_cm-1": 1077, "symmetry": "Bg", "relative_intensity": null, "raman_active": true, "kinetic_energy": "H 66%, O 24%", "motion": "turns H₂O groups"}, {"frequency_cm-1": 1090, "symmetry": "Bu (⊥ b)", "relative_intensity": 6, "raman_active": false, "kinetic_energy": "H 74%", "motion": "turns H₂O groups"}, {"frequency_cm-1": 1108, "symmetry": "Ag", "relative_intensity": null, "raman_active": true, "kinetic_energy": "H 94%", "motion": "turns H₂O groups"}, {"frequency_cm-1": 1140, "symmetry": "Bg", "relative_intensity": null, "raman_active": true, "kinetic_energy": "O 47%, P 28%, H 26%", "motion": "stretches P–O antisymmetrically"}, {"frequency_cm-1": 1573, "symmetry": "Ag", "relative_intensity": null, "raman_active": true, "kinetic_energy": "H 95%", "motion": "bends H₂O groups"}, {"frequency_cm-1": 1587, "symmetry": "Au (∥ b)", "relative_intensity": 0, "raman_active": false, "kinetic_energy": "H 95%", "motion": "bends H₂O groups"}, {"frequency_cm-1": 2858, "symmetry": "Bu (⊥ b)", "relative_intensity": 100, "raman_active": false, "kinetic_energy": "H 90%", "motion": "stretches O–H antisymmetrically"}, {"frequency_cm-1": 2868, "symmetry": "Bg", "relative_intensity": null, "raman_active": true, "kinetic_energy": "H 90%", "motion": "stretches O–H antisymmetrically"}, {"frequency_cm-1": 2901, "symmetry": "Ag", "relative_intensity": null, "raman_active": true, "kinetic_energy": "H 96%", "motion": "stretches O–H symmetrically"}, {"frequency_cm-1": 2917, "symmetry": "Au (∥ b)", "relative_intensity": 37, "raman_active": false, "kinetic_energy": "H 96%", "motion": "stretches O–H symmetrically"}]}, "ground_state": {"method": "r²SCAN+U", "program": "dft", "energy_above_hull_meV_per_atom": 0, "magnetic_order": "antiferromagnetic"}, "notes_on_the_results": {"notes": ["The Born charges, as means over directions and each element's atoms, are 3.80 for Fe, 0.79 for H, 4.27 for P and −1.93 for O. A line's dipole needn't follow from the mean Born charges, since their principal values run from 2.88 to 4.63 for Fe, from 0.27 to 1.76 for H and from −3.85 to −1.06 for O."]}, "run_times": {"this_property": ["r²SCAN+U finite-difference Γ-point phonons with their ground state (36 atoms, 48 k-points, spin-polarised): 4.9 min on 16 vCPUs (AMD EPYC).", "r²SCAN+U single point with Berry-phase polarisation, 28 runs (36 atoms, 80 k-points, spin-polarised): 20 to 48 s each on 16 vCPUs (AMD EPYC), summing to 18 min.", "HSE06 single point (36 atoms, 16 k-points, spin-polarised): 43 s on 16 vCPUs (AMD EPYC).", "HSE06 DFPT permittivity and Born charges with their ground state (36 atoms, 16 k-points, further k-points of its own for the field's response, spin-polarised): 4.6 min on 32 vCPUs (AMD EPYC).", "Together these used 8.7 vCPU-hours."]}}